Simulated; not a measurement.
{"formula": "AgAl(SeO3)2", "space_group": "Pna2_1", "property": "spin–orbit splittings at the band edges", "method": {"name": "r²SCAN with spin–orbit coupling", "program": "dft", "known_error": "In our tests on 11 semiconductors with no atom heavier than tellurium, r²SCAN's split-off energies were typically 5% under the measured ones (in Carrier and Wei, arXiv:cond-mat/0403409), while its gaps are usually too narrow, and its spin splittings have had only one test against measurement (Sakano et al., arXiv:1205.3005)."}, "notes": ["The bands, and so the gap, were made self-consistent with spin–orbit coupling, with no atom moved.", "Coordinates of k are in the reciprocal axes of the conventional cell.", "The remaining notes are on the crystal's structure and ground state.", "r²SCAN puts Cu's and Ag's filled d levels too high, so such a compound's gap is typically 0.8 to 1.5 eV too narrow, and can close."], "values": {"r²SCAN_gap_without_the_coupling_eV": 3.65, "r²SCAN_gap_with_the_coupling_eV": 3.62, "valence_top_at": "near k = (0.5, 0.5, 0.25)", "conduction_bottom_at": "Γ", "valence_spin_splitting_meV": 0, "conduction_spin_splitting_meV": 0, "conduction_spin_splitting_coefficient_α_eV_Å": "under 0.05"}, "structure": {"cell": {"a": 13.687, "b": 5.151, "c": 7.535}, "sites": [["Ag", "4a", 0.12, 0.1153, 0], ["Al", "4a", 0.126, 0.7883, 0.4899], ["Se", "4a", 0.0332, 0.3024, 0.6807], ["Se", "4a", 0.2166, 0.2702, 0.3017], ["O", "4a", 0.0176, 0.58, 0.5612], ["O", "4a", 0.0405, 0.0804, 0.5113], ["O", "4a", 0.0838, 0.7555, 0.2461], ["O", "4a", 0.1666, 0.8236, 0.7337], ["O", "4a", 0.211, 0.4936, 0.4714], ["O", "4a", 0.2326, 0.9925, 0.4172]], "relaxed_in": "r²SCAN", "starting_structure": "a guess, made by putting other elements into another crystal's structure, and relaxing or resizing it with learned potentials"}, "ground_state": {"method": "r²SCAN", "program": "dft", "energy_above_hull_meV_per_atom": 0, "magnetic_order": "none"}, "notes_on_the_results": {"notes": ["Without the coupling, neither edge is a threefold level that lies clear of the other bands, so no split-off energy is given.", "Spins at the valence edge: the band's two branches lie within 1 meV of each other. The edge is a valley away from the k-points at which time reversal makes them meet, so it has no linear coefficient. Of such points the band comes nearest to the edge at the zone-boundary point k = (0, 0.5, 0.5), 30 meV lower, near which its branches part by 2αk, with α of 0.08 eV Å along [0 0 1] and next to nothing across it.", "Spins at the conduction edge: the band's two branches lie within 1 meV of each other. Near Γ they have no splitting that is linear in k, or one with a coefficient under 0.05 eV Å. The fit gives about 0.038, which is too small to be resolved here."]}, "run_times": {"this_property": ["r²SCAN+SOC single point with band energies (40 atoms, 24 k-points, with a search for the band edges over many further k-points): 3.8 min on 16 vCPUs (AMD EPYC)."]}}